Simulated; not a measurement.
{"formula": "B2CS", "space_group": "I-42d", "property": "self-trapping of a carrier as a small polaron", "of": {"carrier": "electron"}, "method": {"name": "r²SCAN supercell at one k-point, searched from several distortions in PBEsol, with the carrier's self-interaction avoided by taking its energy from an orbital of the distorted, neutral cell and its forces from a run with a twentieth of it", "program": "VASP 6.6.1, with our DFT code for the permittivities", "known_error": "In 34 cases in oxides and halides, of which only three were free holes, it agreed with measurement on whether a carrier traps itself."}, "notes": ["A starting distortion around a single atom was calculated for B, and for no other element.", "The remaining notes are on the crystal's structure and ground state.", "The gap in r²SCAN is typically 20 to 30% too narrow, by our tests."], "structure": {"cell": {"a": 4.149, "c": 8.201}, "sites": [["B", "8d", 0.1853, 0.25, 0.125], ["C", "4a", 0, 0, 0], ["S", "4b", 0, 0, 0.5]], "relaxed_in": "r²SCAN", "starting_structure": "a calculated one from the Alexandria database"}, "values": {"trapping_energy_eV": 0.0}, "ground_state": {"method": "r²SCAN", "program": "our DFT code", "energy_above_hull_meV_per_atom": 75, "magnetic_order": "none"}, "notes_on_the_results": {"notes": ["The supercell has 96 atoms, and its images lie 9.7 Å apart. In that cell, at one mean-value k-point, away from Γ, VASP relaxed two starting distortions with PBEsol, in which none bound the electron, and then the likeliest of them with r²SCAN. In r²SCAN, at that k-point, the undistorted cell's lowest empty orbital is 74% on B and 21% on S, counting only what lies within spheres about the atoms, which would miss much of it if it is s-like.", "No self-trapped electron was found. From the likeliest starting structure it spread too far to count as localised in both functionals, even when the forces that it exerts on the atoms were artificially increased. So the trapping energy is given as 0. A large polaron, wider than the cell, isn't ruled out."]}, "run_times": {"this_property": ["Our DFT code, r²SCAN single point (8 atoms, 128 k-points): 4 s on 4 vCPUs (Intel Xeon).", "Our DFT code, r²SCAN DFPT Γ-point phonons, permittivity and Born charges with their ground state (8 atoms, 200 k-points, 11×11×11 k-mesh for the density and further k-points of its own for the field's response): 18 s on 16 vCPUs (AMD EPYC)."]}}